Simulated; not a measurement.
{"formula": "Y3BiO6", "space_group": "R-3", "property": "large polarons", "method": {"name": "r²SCAN, by Fröhlich's model and Feynman's solution of it, from the band masses, the Born charges and the vibrations at Γ", "program": "dft", "known_error": "In our tests on six simple semiconductors and halides, the electrons' coupling lay within 20% of the value that follows from measurements in five (listed by Devreese, arXiv:cond-mat/0004497) and was half of it in CuCl (whose measured phonon we took from memory), and holes, edges of d or f bands and compounds of Pb, Bi or Po weren't tested."}, "notes": ["Spin–orbit coupling is left out. Where an edge is made of the levels of Bi, other than s levels, it can change that carrier's mass severalfold, and the other values change with the mass.", "Masses are in electron masses, at the polar phonons' energy from each band edge, and α is the Fröhlich coupling. The model leaves out short-range forces, which can trap a carrier whatever its α.", "Here k is in the reciprocal vectors of the cell that is given.", "The remaining notes are on the crystal's structure and ground state.", "With spin–orbit coupling a gap in r²SCAN is usually too narrow, so it needn't be nearer the real one than the gap without."], "structure": {"cell": {"a": 9.685, "c": 11.482}, "sites": [["Y", "18f", 0.0384, 0.2647, 0.2102], ["Bi", "3a", 0, 0, 0], ["Bi", "3b", 0, 0, 0.5], ["O", "18f", 0.023, 0.2253, 0.4017], ["O", "18f", 0.028, 0.1892, 0.8623]], "relaxed_in": "r²SCAN", "starting_structure": "a calculated one from the Alexandria database"}, "values": {"electron_frohlich_coupling": 6.72, "electron_polaron_binding_meV": null, "electron_polaron_mass_m_e": null, "hole_frohlich_coupling": 5.43, "hole_polaron_binding_meV": 313, "hole_polaron_mass_m_e": null, "mean_longitudinal_polar_phonon_meV": 54}, "ground_state": {"method": "r²SCAN", "program": "dft", "energy_above_hull_meV_per_atom": 90, "magnetic_order": "none"}, "notes_on_the_results": {"notes": ["ε∞ is 4.35 and ε₀ is 26.1, and 1/ε∞ − 1/ε₀, as a mean over directions, is 0.190. The longitudinal polar modes that screen most lie between 20 and 74 meV. One mean stands for them only roughly.", "Electrons, at the zone-boundary point k = (0.5, 0.5, 0): the conductivity mass is 4.3, and α uses ⟨√m⟩² = 4.5. Summed over the polar modes, α is 6.72, and with a mean phonon of 54 meV the length √(ħ/2mω) is 4.0 Å. The polaron is bound by 417 meV, and its mass is 83. With the band's anisotropy, the coupling adds to the polaron's mass, to first order, as α = 8.43 would in a round band. By direction and band, the masses run from about 1.8 to 16 or more, so one mass stands for them only roughly. The polaron's binding and mass count as no value, since so strongly coupled a carrier may well trap itself and hop, which a large polaron's model doesn't describe.", "Holes, at a point near k = (0.04, 0.02, 0.9): the conductivity mass is 2.4, and α uses ⟨√m⟩² = 2.8. Summed over the polar modes, α is 5.43, and with a mean phonon of 53 meV the length √(ħ/2mω) is 5.1 Å. The polaron is bound by 313 meV, and its mass is 14. With the band's anisotropy, the coupling adds to the polaron's mass, to first order, as α = 6.20 would in a round band. By direction and band, the masses run from about 1.3 to 6.2 or more, so one mass stands for them only roughly. The polaron's mass counts as no value, since at so strong a coupling it rises steeply with any error in α, and the carrier may trap itself. At 0.36 Å⁻¹ from this edge the band is still within 0.03 eV of it, where even the heaviest fitted mass would put it 0.08 eV away. So the band is flatter along that way than the model takes it to be, or has another valley there, and these carriers' values are rough.", "Each band within 0.12 eV of an edge is calculated out to 0.4 Å⁻¹ from it, and interpolated smoothly between the calculated directions. The conductivity mass is from the carriers' mean squared speed in those bands, by Boltzmann's weights. Their kT is set to two fifths of the phonons' energy, so that a parabolic band's current would be carried at that energy.", "For the coupling and the range of masses, a band is taken as a parabola in each direction, which understates α and the polaron's mass where it flattens further out. Where it doesn't reach the phonons' energy, the parabola is fitted where it comes nearest to that, and is rough. In the coupling, a split-off band counts by its Boltzmann factor at 300 K, or is left out if it's over 0.04 eV away and flat in some direction. A polaron's mass is the conductivity mass times the factor that Feynman's whole solution gives for the ellipsoid that best fits its band.", "The remaining notes are on the crystal's structure and ground state.", "Without spin–orbit coupling, a wide gap in r²SCAN of an oxide of Bi is typically within about 10% of the measured edge of absorption."]}, "run_times": {"this_property": ["r²SCAN DFPT Γ-point phonons, permittivity and Born charges with their ground state (20 atoms, 32 k-points, further k-points of its own for the field's response): 47 s on 16 vCPUs (AMD EPYC).", "r²SCAN DFPT Γ-point phonons with their ground state (20 atoms, 128 k-points): 89 s on 16 vCPUs (AMD EPYC).", "r²SCAN single point with band energies, 2 runs (20 atoms, 32 k-points): 26 s (bands at 189 k-points) and 26 s (bands at 393 k-points) on 16 vCPUs (AMD EPYC).", "r²SCAN single point with band energies (20 atoms, 32 k-points, bands at 1 k-point): 7 s on 4 vCPUs (AMD EPYC).", "Together these used 51 vCPU-minutes."]}}